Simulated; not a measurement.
{"formula": "Ra3Mg2As4", "space_group": "C2/m", "property": "relaxed structure and formation energy", "method": {"name": "r²SCAN+rVV10", "program": "dft", "known_error": "On compounds with a large volume per atom in our tests, it missed measured formation enthalpies by 0.06 eV per atom and volumes by 1.7% on average."}, "notes": ["A learned potential took the relaxation's first steps, and DFT finished it. No distortion of lower symmetry was looked for, except any that an order of spins or orbitals brings, so the crystal may be unstable against one.", "The values with spin–orbit coupling rest on a further run, with no atom moved. All the others leave it out.", "The hull is built from a list of measured and predicted phases of these elements, in the same method. Most of those were relaxed by a learned potential and then loosely by DFT, which in a few left the potential's cell as it was.", "A label such as Ra1 counts that element's sites, in the structure's order.", "The formation energy is relative to bcc Ra, hcp Mg and grey As.", "Our list of phases has no other structure of this formula, so none was compared.", "Nearly all the compounds of Ra from which the hull is built are copies of like elements' compounds, so a missing competing phase is likelier than usual.", "Radium has no stable isotope, so this crystal is radioactive."], "caution": "Some of these results are doubtful; see the notes after them.", "values": {"formation_energy_eV_per_atom": -1.109, "energy_above_hull_meV_per_atom": 4, "cohesive_energy_eV_per_atom": 3.43, "band_gap_eV": 0.0, "states_at_fermi_level_per_eV_per_atom": 0.04, "unenhanced_sommerfeld_coefficient_mJ_per_K2_per_mol_of_atoms": 0.1, "density_g_per_cm3": 6.07, "volume_Å3_per_atom": 31.18, "magnetic_order": "none", "formation_energy_with_spin_orbit_eV_per_atom": -1.112, "band_gap_with_spin_orbit_eV": 0.0, "states_at_fermi_level_with_spin_orbit_per_eV_per_atom": 0.04, "dimensions_of_bonding": 3, "is_polar": false, "nearest_neighbours_Å": {"As–As": 2.51, "Mg–As": 2.66, "Ra–As": 3.35}, "neighbours": {"Ra1": "6 As (2 at 3.35 and 4 at 3.42 Å) [RaAs₆ octahedron, angles 85 to 95°]", "Ra2": "7 As (2 at 3.50, 3 at 3.52 and 2 at 3.53 Å) [1 more As at 4.25 Å]", "Mg": "4 As (1 at 2.66, 2 at 2.70 and 1 at 2.85 Å) [MgAs₄ tetrahedron, angles 102 to 118°]", "As1": "3 Mg (1 at 2.66 and 2 at 2.70 Å) and 4 Ra (1 at 3.35 and 3 at 3.52 Å)", "As2": "1 As at 2.51 Å, 1 Mg at 2.85 Å and 6 Ra (2 at 3.42, 2 at 3.50 and 2 at 3.53 Å)"}, "shortest_distances_of_other_pairs_Å": {"Mg–Mg": 3.36, "Ra–Mg": 3.69, "Ra–Ra": 3.97}, "lowest_mixture_of_other_formulas": [{"formula": "RaMg2As2", "space_group": "P-3m1", "share_of_atoms": 0.556, "formation_energy_eV_per_atom": -1.082, "structure_is_by_analogy": true}, {"formula": "Ra5As4", "space_group": "Cmce", "share_of_atoms": 0.25, "formation_energy_eV_per_atom": -1.208, "structure_is_by_analogy": true}, {"formula": "Ra3As4", "space_group": "Fdd2", "share_of_atoms": 0.194, "formation_energy_eV_per_atom": -1.081, "structure_is_by_analogy": true}], "energy_above_that_mixture_meV_per_atom": 4}, "structure": {"cell": {"a": 17.557, "b": 4.641, "c": 7.466, "beta": 112.66}, "sites": [["Ra", "2a", 0, 0, 0], ["Ra", "4i", 0.1405, 0, 0.5624], ["Mg", "4i", 0.323, 0, 0.0276], ["As", "4i", 0.2067, 0, 0.1733], ["As", "4i", 0.4851, 0, 0.3215]], "relaxed_in": "r²SCAN+rVV10", "before_relaxation": {"source": "a guess, made by putting other elements into another crystal's structure, with its cell estimated from like compounds, by learned potentials and a fit to DFT's volumes", "space_group": "C2/m", "cell": {"a": 17.814, "b": 4.733, "c": 7.552, "beta": 112.66}, "sites": [["Ra", "2a", 0, 0, 0], ["Ra", "4i", 0.1414, 0, 0.5562], ["Mg", "4i", 0.3244, 0, 0.0292], ["As", "4i", 0.2052, 0, 0.1657], ["As", "4i", 0.4848, 0, 0.3248]]}}, "notes_on_the_results": {"notes": ["The states at the Fermi level are averaged over about 0.1 eV. Its bands overlap so little that this average may be what gives it most of them, so they and the Sommerfeld coefficient are only rough.", "Through its 6 As, Ra1 shares faces with 2 Ra, edges with 4 Ra and 4 Mg, and corners with 12 Ra (Ra–As–Ra 124 to 147°) and 2 Mg. Through its 7 As, Ra2 shares faces with 4 Ra, edges with 5 Ra and 3 Mg, and corners with 6 Ra and 7 Mg. Through its 4 As, Mg shares edges with 5 Ra and 2 Mg, and corners with 8 Ra and 2 Mg (Mg–As–Mg 118°).", "The relaxed crystal is itself among the listed phases, one built by analogy with a form of Ba₃Zn₂As₄.", "No moments survive from a start with parallel spins.", "It has no gap, as the valence and conduction bands overlap, by at least 0.10 eV.", "With spin–orbit coupling it has no gap, as the valence and conduction bands overlap by at least 0.09 eV. Without it there is none, as they overlap by at least 0.10 eV. The two overlaps come from different k-points, so a change in them needn't all be the coupling's.", "Its bands, in r²SCAN+rVV10, touch or overlap only slightly, and that functional can close a real gap."]}, "run_times": {"relaxation_and_ground_state": ["The learned potential PET-MAD, first guess at the structure, which DFT may not use (9 atoms): 13 s on 4 vCPUs (AMD EPYC).", "r²SCAN+rVV10 single point, 4 runs (9 atoms): from 31 s (48 k-points, light settings) to 94 s (135 k-points) on 4 vCPUs (Intel Xeon), summing to 4.2 min.", "r²SCAN+rVV10 relaxation, 2 runs (9 atoms): 43 s (135 k-points, 3 steps) and 68 s (64 k-points, 6 steps) on 16 vCPUs (Intel Xeon).", "r²SCAN+rVV10 single point with band energies, 2 runs (9 atoms, 96 k-points): 22 s (bands at 32 k-points) and 35 s (bands at 143 k-points) on 16 vCPUs (Intel Xeon).", "r²SCAN+rVV10 single point with density of states (9 atoms, 80 k-points, 640-point k-mesh for the density of states): 17 s on 16 vCPUs (AMD EPYC).", "r²SCAN+rVV10+SOC single point with density of states (9 atoms, 80 k-points, 640-point k-mesh for the density of states): 4.1 min on 16 vCPUs (Intel Xeon).", "r²SCAN+rVV10+SOC single point with band energies (9 atoms, 80 k-points, bands at 12 k-points): 1.7 min on 16 vCPUs (Intel Xeon).", "Together these used 2.7 vCPU-hours."]}}